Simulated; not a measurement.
{"formula": "BaGa2O(BO3)2", "space_group": "R32", "property": "large polarons", "method": {"name": "r²SCAN, by Fröhlich's model and Feynman's solution of it, from the band masses, the Born charges and the vibrations at Γ", "program": "dft", "known_error": "In our tests on six simple semiconductors and halides, the electrons' coupling lay within 20% of the value that follows from measurements in five (listed by Devreese, arXiv:cond-mat/0004497) and was half of it in CuCl (whose measured phonon we took from memory), and holes, edges of d or f bands and compounds of Pb, Bi or Po weren't tested."}, "notes": ["Masses are in electron masses, at the polar phonons' energy from each band edge, and α is the Fröhlich coupling. The model leaves out short-range forces, which can trap a carrier whatever its α.", "Here k is in the reciprocal vectors of the cell that is given.", "The remaining notes are on the crystal's structure and ground state.", "The gap in r²SCAN is typically 20 to 30% too narrow, by our tests."], "caution": "Some of these results are doubtful; see the notes after them.", "structure": {"cell": {"a": 5.034, "c": 25.68}, "sites": [["Ba", "3a", 0, 0, 0], ["Ga", "6c", 0, 0, 0.4321], ["B", "6c", 0, 0, 0.263], ["O", "3b", 0, 0, 0.5], ["O", "18f", 0.0357, 0.4297, 0.9327]], "relaxed_in": "r²SCAN", "starting_structure": "a calculated one from the Alexandria database"}, "values": {"electron_frohlich_coupling": null, "electron_polaron_binding_meV": null, "electron_polaron_mass_m_e": null, "hole_frohlich_coupling": null, "hole_polaron_binding_meV": null, "hole_polaron_mass_m_e": null, "mean_longitudinal_polar_phonon_meV": null}, "ground_state": {"method": "r²SCAN", "program": "dft", "energy_above_hull_meV_per_atom": 55, "magnetic_order": "none"}, "notes_on_the_results": {"notes": ["A vibration at Γ is imaginary, at 61i cm⁻¹, so the crystal would distort. That vibration's kinetic energy is 91% O.", "ε∞ is 2.56. What follows is for the undistorted crystal, and leaves out any vibration that stays imaginary with the long wave's own field. By the others, 1/ε∞ − 1/ε₀, as a mean over directions, is 0.236. The longitudinal polar modes that screen most lie between 17 and 168 meV. One mean stands for them only roughly. Of all this, only ε∞ counts as a value.", "Electrons, at Γ: the conductivity mass is 0.56, and α uses ⟨√m⟩² = 0.56. Summed over the polar modes, α is 3.15, and with a mean phonon of 51 meV the length √(ħ/2mω) is 11.5 Å. The polaron is bound by 167 meV, and its mass is 1.1. None of these numbers for the electrons counts as a value, since the crystal would distort.", "Holes, at the zone-boundary point k = (0.5, 0, 0.5): the conductivity mass is 11, and α uses ⟨√m⟩² = 13. Summed over the polar modes, α is 15.08, and with a mean phonon of 51 meV the length √(ħ/2mω) is 2.4 Å. The polaron is bound by 1390 meV, and its mass is 19000. With the band's anisotropy, the coupling is taken to add to the polaron's mass as α = 17.88 would in a round band. By direction and band, the masses run from about 6.8 to 36 or more, so one mass stands for them only roughly. The polaron's binding and mass are unsure, since so strongly coupled a carrier may well trap itself and hop, which a large polaron's model doesn't describe. None of these numbers for the holes counts as a value, since the crystal would distort.", "The remaining notes are on the crystal's structure and ground state.", "The crystal lies 55 meV per atom above another structure of this formula, a measured one (COD 6000028) in space group Cmcm."]}, "run_times": {"this_property": ["r²SCAN DFPT Γ-point phonons, permittivity and Born charges with their ground state (12 atoms, 49 k-points, further k-points of its own for the field's response): 34 s on 16 vCPUs (Intel Xeon).", "r²SCAN single point with band energies, 2 runs (12 atoms, 49 k-points): 35 s (bands at 56 k-points) and 48 s (bands at 98 k-points) on 4 vCPUs (Intel Xeon).", "Together these used 15 vCPU-minutes."]}}